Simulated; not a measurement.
{"formula": "BaPt(SO4)2", "space_group": "C2/m", "property": "lattice thermal conductivity", "of": {"temperature_K": 300}, "method": {"name": "the phonons' Boltzmann equation with three-phonon, four-phonon and isotope scattering, and wave-like tunnelling between branches, on forces from r²SCAN", "program": "The DFT code, phono3py 4.13 and FourPhonon 1.3, with our own scripts for the force constants", "known_error": "In our tests near 300 K, some in PBEsol, crystals that were too anharmonic for this method or had imaginary modes came out at 0.3 to 4 times the measured value."}, "notes": ["The crystal is taken as perfectly ordered, and any mixing of its elements on one kind of site, as in a solid solution, would usually lower the conductivity, and greatly if their masses differ widely.", "An element's sites are numbered in the order in which the structure lists them.", "Wavevectors q are in the reciprocal axes of the conventional cell.", "The values leave out spin–orbit coupling.", "The remaining notes are on the crystal's structure and ground state.", "In our tests on compounds of Rh, Ir, Pd, Pt or Au with oxygen or a halogen, the gap in r²SCAN was typically 30 to 50% narrower than HSE06's, which may itself be too wide."], "caution": "Some of these results are doubtful; see the notes after them.", "structure": {"cell": {"a": 10.57, "b": 5.048, "c": 8.212, "beta": 119.53}, "sites": [["Ba", "2a", 0, 0, 0], ["Pt", "2c", 0, 0, 0.5], ["S", "4i", 0.406, 0, 0.23], ["O", "4i", 0.2853, 0, 0.2657], ["O", "4i", 0.3672, 0, 0.032], ["O", "8j", 0.0027, 0.2592, 0.3145]], "relaxed_in": "r²SCAN", "starting_structure": "a calculated one from the Alexandria database"}, "values": {"conductivity_W_per_m_K": null}, "ground_state": {"method": "r²SCAN", "program": "dft", "energy_above_hull_meV_per_atom": 30, "magnetic_order": "none"}, "notes_on_the_results": {"notes": ["The conductivity isn't settled, since the calculation gives its phonons a mean width of 13.5% of their frequencies, which is too wide for the method, whose limit is 8%. That width may be the method's error, since the crystal has stiff bonds, with phonons up to 1300 cm⁻¹, and where such bonds swing, as in a molecular ion, this method can overstate four-phonon scattering. Without four-phonon scattering, whose calculated rates are unsure once they are so high, the mean width would be 5.4%. The fitted force constants give no imaginary phonon.", "The solution itself came to 0.91 W/(m K), as a mean over directions. That and the figures below may be far off, and count as no values. In our tests, crystals that were too anharmonic mostly came out at 0.4 to 0.9 times their measured conductivities, but CuI at 4 times. The force constants were fitted to the forces in 118 randomly displaced supercells, with Born charges found by perturbation theory with r²SCAN.", "By direction, the solution came to 0.56 W/(m K) along a, 1.42 along b and 0.71 along c, and its principal values are 0.56, 0.76 and 1.42. The lowest lies 1° from a.", "The heat capacity is 1.73 MJ/(m³ K). In displacements as large as classical thermal motion's, the cubic forces are 13% of the harmonic ones. The strongest bonds set that figure, which says little of a loosely held atom. Over all the modes, most of which carry little heat, the phonons' widths are on average 13.5% of their frequencies, and would be 5.4% without four-phonon scattering. Four-phonon collisions make 40% of the scattering of those that carry the heat.", "Half of the heat is carried by phonons below 40 cm⁻¹, and nine tenths below 272, in a spectrum that reaches 1300 and whose widest gap runs from 700 to 928. Half is carried by free paths of over 3.3 nm, in modes that hold 1.9% of the heat capacity. Half is carried by phonons that are faster than 2.3 km/s, and half by those that live longer than 1.5 ps. These medians follow whichever modes still carry the heat, so more scattering can raise them. Those figures are of the mean over directions. In the worst one, half of the heat is carried by modes that hold 0.37% of the heat capacity, and the carriers' velocities have a median component that way of 1.6 km/s, and their lifetimes a median of 3.0 ps. In the best, those are 2.2%, 2.1 km/s and 0.75 ps.", "By frequency, in steps of 100 cm⁻¹ from zero, the shares of the heat are 76, 12, 4, 2, 0 and 1%, with 4% above 600. By branch, counted from the lowest at each wavevector, the first 6 carry 27, 15, 23, 3, 3 and 2%, and the other 30 together 26%.", "These are the 8 modes with the largest shares of the heat on this mesh of 770 wavevectors, each with its number of equivalent wavevectors, its frequency, speed and lifetime, and their joint share: branch 3 at q = (1/5, 1/11, 0), ×4, 36 cm⁻¹, 5.3 km/s, 5.3 ps, 4.7%; branch 1 at q = (1/5, 0, −1/7), ×2, 10 cm⁻¹, 2.6 km/s, 17 ps, 2.3%; branch 3 at q = (0, 1/11, 0), ×2, 35 cm⁻¹, 5.6 km/s, 4.1 ps, 2.3%; branch 3 at q = (1/5, 0, −1/7), ×2, 20 cm⁻¹, 3.3 km/s, 10 ps, 2.1%; branch 3 at q = (1/5, 0, 0), ×2, 21 cm⁻¹, 2.8 km/s, 12 ps, 1.8%; branch 3 at q = (1/5, 1/11, −1/7), ×4, 40 cm⁻¹, 5.0 km/s, 1.9 ps, 1.6%; branch 1 at q = (1/5, 1/11, −1/7), ×4, 11 cm⁻¹, 2.5 km/s, 7.8 ps, 1.5%; branch 2 at q = (1/5, 1/11, −1/7), ×4, 21 cm⁻¹, 2.5 km/s, 7.5 ps, 1.5%. The modes nearest Γ also stand for the longer waves that the mesh misses, so their shares, and those of the lowest frequencies, depend on the mesh. The four-phonon rates are sampled at random, so the lifetime and share of a mode that is scattered mostly that way can be far off.", "It would be 82% higher without four-phonon scattering, the same with one isotope of each element, and 2% lower by relaxation times, which treat every collision as resisting the flow. The rise without four-phonon scattering is more than those collisions' share suggests, partly since it rests on modes with little other scattering, which are sampled coarsely. Tunnelling between modes gives 38% of it, or 0.35 W/(m K), which is left out of the shares of the heat above. Our own correction for the longest sound waves, which phono3py's mesh samples poorly, gives 7% of the conductivity. In grains of 100 nm, whose walls scatter every phonon, it is 0.86 W/(m K), or 95% as much. That includes 0.35 W/(m K) of tunnelling, which was calculated again with the walls' scattering added to the modes' widths. Of the heat in those grains, tunnelling aside, half is carried below 45 cm⁻¹ and nine tenths below 285, and the lowest three branches carry 62%. With tunnelling, the conductivity within such a grain is 0.52 W/(m K) along a, 1.35 along b and 0.68 along c. Tunnelling isn't calculated again for the mean values without four-phonon scattering and with one isotope of each element, but is held at 0.35 W/(m K).", "By the fitted force constants, the lowest optical mode at Γ is 66 cm⁻¹, with 100% of its kinetic energy on O (84% on O3 and 12% on O2); and the lowest mode of the waves that double the cell, at the zone-boundary point q = (1, 0, 0), is 17 cm⁻¹, moving the atoms mostly along c, with 42% of its kinetic energy on Pt, 27% on Ba, 21% on O (13% on O3) and 10% on S. Under 40 cm⁻¹ the fit can be off by tens of cm⁻¹, and can hide a weak instability. A mode can be low because its atoms are heavy, so these shares needn't show which atom is held most loosely.", "At 300 K its phonons are strongly damped. Heat then also shifts their frequencies, which is left out, and can change the value by a third or more. The widths and the four-phonon share may be too high, and the conductivity too low, since the crystal has stiff bonds, with phonons up to 1300 cm⁻¹, and where such bonds swing, as in a molecular ion, this method can overstate four-phonon scattering.", "In its harmonic spectrum, by frozen waves, a mode at Γ or on the zone's boundary is too soft, beside the calculation's noise, to be sure of its frequency or that it's real."]}, "run_times": {"this_property": ["Drawing of randomly displaced supercells: 1 s on 4 vCPUs (AMD EPYC).", "r²SCAN single point, 70 runs: from 10 s (36 atoms, 6 k-points) to 31 s (36 atoms, 12 k-points) on 4 vCPUs (AMD EPYC), summing to 22 min.", "r²SCAN single point, 52 runs: from 8 s (60 atoms, 6 k-points) to 13 s (60 atoms, 2×2×2 k-mesh) on 16 vCPUs (AMD EPYC), summing to 8.2 min.", "r²SCAN DFPT permittivity and Born charges with their ground state (12 atoms, 72 k-points, further k-points of its own for the field's response): 22 s on 16 vCPUs (AMD EPYC).", "phono3py and FourPhonon, phonon Boltzmann transport with three-phonon scattering and randomly sampled four-phonon processes, after a fit of force constants to given forces (12 atoms, 770 three-phonon q-points): 3.9 min on 16 vCPUs (AMD EPYC).", "Together these used 4.8 vCPU-hours."]}}